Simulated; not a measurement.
{"title": "A matched pair for the selective deposition of In₂O₃: InMe₃, with SiMe₃(NMe₂) as the inhibitor, on TiN(100) and on SiO₂", "precursor": "InMe₃ [trimethylindium]", "inhibitor": "SiMe₃(NMe₂) [(dimethylamino)trimethylsilane]", "co-reactant": "H₂O [water]", "series": ["Selective deposition: each precursor, after SiMe₃(NMe₂) [(dimethylamino)trimethylsilane], on two surfaces. The first is bare TiN(100), and the second is amorphous SiO₂ with 4.1 OH per nm²"], "method": "Plane-wave PAW DFT, on periodic slabs. Learned potentials quenched any glass and proposed the poses and paths, and r²SCAN+rVV10 refined the lowest, so it gives the structures, bond lengths and charges. The other functionals' energies are single points on those structures, with hybrids only where the slab has a gap. A lower pose or path may exist, and only a few sorts of first reaction were searched. On a layer those were up to three sorts at what is left of the surface, and one attack on the inhibitor.", "known_errors": "Such calculations failed our test of whether they predict a measured selectivity. A kinetic rule, which we fixed beforehand, turned their energies into a call of growth on one surface, on the other, or with no selectivity. It was right for 22 of 50 published cases (44%), where always saying “no selectivity” is right for 25. Of the 25 selective cases it got 6 and had 3 backwards, and it called 9 of the other 25 selective. Where all the functionals agreed it was right for 19 of 38. On 24 further cases it got 11, as does that same guess. This tests the slabs, the energies and that rule together, and says nothing of any one energy's accuracy. The simpler comparisons of rates that are given here weren't tested themselves, and neither they nor the methods' agreement should be read as a forecast of whether or where a film grows. Each surface is one small, ideal patch, which is taken to stay as it is. A rate is that of the most reactive site that was found, however scarce, so a face with few such sites can seem as reactive as one with many. Steps, grain boundaries, dirt, later reactions, the precursor's decomposition in the gas and the growth of nuclei are left out, so a ratio of first steps' rates isn't a film's selectivity. This method's transition states missed our check against measurements: r²SCAN+rVV10 put 18 of 19, mostly of small molecules on silicon and metals, lower against the gas than experiments do, and was off by 0.38 eV on average (76% of their mean size, or 3.7 decades in a rate at 250 °C), and rev-vdW-DF2 by 0.30 eV (59%). A second check judged r²SCAN+rVV10's mean errors by pass marks that we fixed beforehand. Its measurements are mostly of small molecules, and its desorptions mostly of weakly bound ones, near 200 K. The 55 free-energy barriers to desorption from metals were 22% off, mostly too high, which passes, but is no better than guessing one value for all (rev-vdW-DF2 was 30% off, mostly too low, and misses). Without Au and Ag r²SCAN+rVV10's error is 32%, which would miss. The 31 on bare oxides and graphite were 18% off, which passes (rev-vdW-DF2 was 29% off, and misses). The 20 prefactors of desorption were 1.5 decades off, mostly too high, which only just passes, but is no better than guessing one value for all. The 16 free-energy barriers to a first reaction on metals were 26% off, mostly too low, which misses (rev-vdW-DF2 was 26% off, mostly too low, and misses). The 14 free-energy barriers to a layer's decomposition on metals were 51% off, mostly too high, which misses, and is no better than guessing one value for all (rev-vdW-DF2 was 50% off, and misses). The worst was four times too high, in a perfect layer that left its fragments no free site, and 3 more layers gave no value. The 10 chances that a precursor reacts at a collision were 4.2 decades off, too high in 8, which misses, and is no better than guessing one value for all (rev-vdW-DF2 was 4.0 decades off, too high in 8, and misses). About half of those references are our estimates from the dose that saturates a face, whereas the calculation is for its best site. The 12 chances that H₂ or CH₄ reacts at a collision with a metal were 1.6 decades off, too high in 12, which passes (rev-vdW-DF2 was 1.0 decades off, too high in 10, and passes). The 43 full layers' densities were 27% off, which misses. On metals the outcome was right for 42 of 43 molecules that react on heating, and 18 of 27 that leave whole, which misses. Another 5 of its slowest cases hadn't ended. No rate was checked for a precursor of Mo, Ru or Hf, on a native oxide, or for any precursor on a layer. The SiO₂ slab isn't in its lowest form. The values here count from the slab as it was prepared, unless they say otherwise.", "definitions": "Energies are electronic ones, in eV, with no zero-point term. A binding energy, a top and a reaction energy count from the surface and the molecule apart, and are negative where they lie lower. A reaction's top is its highest saddle, or what stands in for one, and its products may lie higher still. Its barrier is that top above the whole molecule's bound state, as it's given. No barrier was searched between that state and the gas or a path's start, so the desorption barrier is taken as the binding's size. A reaction's values are those of the site where its path was followed, and its product may lie lower at another. A table of the fastest reaction's rates takes each method's own fastest at each temperature. But on a layer each reaction's way in from the gas was followed too, and gives the top where it's the harder step. A layer's loss counts from the intact layer, with any co-reactant apart. It's that of one of the better-held molecules, so a weaker one may go sooner, and the last ones later. A method that has no value for it is given r²SCAN+rVV10's in the fates. Those and the uptakes are a freshly dosed layer's, before any co-reactant. A star marks what is bound to the surface, and ·H a molecule or ligand that has taken up a hydrogen.", "rates": {"about": "Rates are by transition-state theory, from each named method's energies on r²SCAN+rVV10's structures, with a value for each temperature. The spread is the range of the methods' logarithms. rev-vdW-DF2 and optB88-vdW are close kin, so their agreement shows little. Gases are ideal, with their translation, rigid rotation, symmetry number and spin. Calculated vibrations are r²SCAN+rVV10's harmonic ones, of the whole molecule and of the surface's light atoms that it engages. A small imaginary one counts as real, and any under 50 cm⁻¹ is raised to that. Estimated vibrations come from a rule of ours, which turns a gas's rigid motions into soft vibrations and is fitted to calculated ones, so their prefactors are only typical ones. On 919 calculated states, most of them outside that fit, it misses the free energy's thermal part by 12% on average (about 13-fold in a rate at 280 °C), and by far more with bulky ligands, so it's shifted to match a like calculated state where there is one. For a bulky precursor that is bonded or reacting on an insulator's layer, that shift instead comes from fits of ours to how tightly its structure is held, made on about 4,000 calculated states. With each face left out in turn, they miss those states' thermal part by 5% on average (about threefold in a rate at 250 °C). They're less sure in the most crowded states, and at a top that is no saddle. Every site is taken to cover 0.2 nm², to match the calculated one, to ignore its neighbours and to trap each molecule that strikes it while it's empty. Desorption follows from that by detailed balance. “At once” marks a constant over kT/h, about 10¹³ s⁻¹, where this theory fails and no spread is given. A reaction's rate is how fast an unreacted site is converted for good, if that were its only reaction. A product can fall back until its by-product leaves, or until a further step uses it up, which is assumed to take a second. Only the time that a site spends unreacted is counted, so a rate can exceed that step's. A layer's group that leaves as a molecule counts as lost only once it's in the gas. An H atom that splits off an arriving molecule on a metal is assumed not to return. The rate includes the wait for a molecule, so it can't exceed the collisions, and methods that all reach that limit may still differ on the barrier. Tunnelling, other conformers and a weakly bound molecule's free gliding are left out, so the spread isn't the whole error. These are single steps on an ideal face, and not rates of growth.", "celsius": [150, 250, 350], "pressures_Pa": {"precursor": 10, "inhibitor": 100, "co-reactant": 100}}, "surfaces": {"TiN(100)": {"is": "bare TiN(100)", "work_function_eV": {"r²SCAN+rVV10": 2.79}}, "SiO₂": {"is": "amorphous SiO₂ with 4.1 OH per nm²", "note": "This is one patch of 1.5 nm² of one glass, whose sites differ from each other and from other patches'. It has strained small rings, and hollows about 5 Å deep.", "slab's_band_edges_from_the_vacuum_eV": {"r²SCAN+rVV10": {"highest_filled": -8.15, "lowest_empty": -1.93}, "HSE06-D3(BJ)": {"highest_filled": -9.09, "lowest_empty": -1.75}}}}, "precursor_on_the_clean_surfaces": {"TiN(100)": {"cell": "1.16 nm², 104 atoms before the gas, 3×3 k-points and 510 eV", "whole_molecule": {"held_by": "1 bond between its In and the face's N", "shortest_distances_Å": {"its In to the face's N": 2.33}, "bader_charge_of_the_bound_molecule_e": -0.14, "binding_energy_eV": {"r²SCAN+rVV10": -1.48, "rev-vdW-DF2": -1.13, "optB88-vdW": -1.27, "spread": "0.35 eV (24%)"}, "vibrations": "calculated", "desorption": {"log10_prefactor_per_second_at_250_C": 18.1, "log10_rate_constant_per_second": {"r²SCAN+rVV10": [1.6, 4.8, 6.9], "rev-vdW-DF2": [5.8, 8.2, 9.8], "optB88-vdW": [4.2, 6.8, 8.6], "spread": [4.2, 3.4, 2.9]}}}, "fastest_reaction_by_r²SCAN+rVV10_at_250_C": {"equation": "InMe₃ → InMe₂* + Me*", "doubts": ["Some of these results are doubtful; see the notes after them."], "sort": "scission of its In–Me bond", "lengths_at_its_top_Å": {"In–C, parting": 2.92}, "bader_charge_of_the_gas's_atoms_at_its_end_e": -0.89, "barrier_eV": {"r²SCAN+rVV10": 0.64, "rev-vdW-DF2": 0.64, "optB88-vdW": 0.6, "spread": "0.04 eV (6%)"}, "top_eV": {"r²SCAN+rVV10": -0.85, "rev-vdW-DF2": -0.5, "optB88-vdW": -0.67, "spread": "0.35 eV (41%)"}, "reaction_energy_eV": {"r²SCAN+rVV10": -1.25, "rev-vdW-DF2": -0.82, "optB88-vdW": -1.05, "spread": "0.43 eV (34%)"}, "vibrations": "calculated", "log10_prefactor_per_second_at_250_C": 13.0, "notes_on_the_results": {"doubts": ["By r²SCAN+rVV10 at 250 °C its product mostly falls back, so its rate rests on the assumed further step, and would be higher if that is quicker.", "Its reaction energy is that of a lower form of the product, to which no way was calculated."]}}, "log10_rate_of_the_fastest_reaction_per_site_per_second": {"r²SCAN+rVV10": [-2.5, -2.7, -3.8], "rev-vdW-DF2": [-5.0, -6.8, -6.6], "optB88-vdW": [-2.6, -4.5, -5.4], "spread": [2.5, 4.1, 2.8]}, "other_reactions": [{"equation": "InMe₃ → C₃H₈In* + H*, by C–H scission, with the H going to the face's N", "r²SCAN+rVV10": {"top_eV": -0.19, "reaction_energy_eV": -0.22}, "notes_on_the_results": {"doubts": ["At 250 °C its product mostly falls back."]}}, {"equation": "InMe₃ → C₃H₈In* + H*, by C–H scission, on the face's metal atoms", "r²SCAN+rVV10": {"top_eV": 0.33, "reaction_energy_eV": -0.53}}]}, "SiO₂": {"cell": "1.45 nm², 101 atoms before the gas, 1×1 k-points and 540 eV", "whole_molecule": {"held_by": "1 bond between its In and the face's O", "shortest_distances_Å": {"its In to the face's O": 2.47}, "bader_charge_of_the_bound_molecule_e": 0.03, "binding_energy_eV": {"r²SCAN+rVV10": -0.85, "rev-vdW-DF2": -0.62, "optB88-vdW": -0.82, "HSE06-D3(BJ)": -0.8, "ωB97M-V": -0.85, "spread": "0.23 eV (27%)"}, "vibrations": "calculated", "desorption": {"log10_prefactor_per_second_at_250_C": 17.9, "log10_rate_constant_per_second": {"r²SCAN+rVV10": [9.2, 10.9, 12.0], "rev-vdW-DF2": [11.9, "at once", "at once"], "optB88-vdW": [9.6, 11.2, 12.3], "HSE06-D3(BJ)": [9.8, 11.4, 12.4], "ωB97M-V": [9.2, 10.9, 12.0], "spread": [2.7, null, null]}}}, "fastest_reaction_by_r²SCAN+rVV10_at_250_C": {"equation": "O–H* + InMe₃ → O–InMe₂* + CH₄", "sort": "exchange of its Me with the face's O–H", "lengths_at_its_top_Å": {"O–H, parting": 1.18, "In–C, parting": 2.36, "H–C, forming": 1.48, "In–O, forming": 3.19}, "barrier_eV": {"r²SCAN+rVV10": 0.23, "rev-vdW-DF2": 0.13, "optB88-vdW": 0.14, "HSE06-D3(BJ)": 0.23, "ωB97M-V": 0.44, "spread": "0.31 eV (135%)"}, "top_eV": {"r²SCAN+rVV10": -0.62, "rev-vdW-DF2": -0.5, "optB88-vdW": -0.67, "HSE06-D3(BJ)": -0.57, "ωB97M-V": -0.41, "spread": "0.26 eV (42%)"}, "reaction_energy_with_the_by_product_in_the_gas_eV": {"r²SCAN+rVV10": -1.96, "rev-vdW-DF2": -1.82, "optB88-vdW": -2.0, "HSE06-D3(BJ)": -1.85, "ωB97M-V": -1.85, "spread": "0.18 eV (9%)"}, "desorption_barrier_of_the_by_product_eV": {"r²SCAN+rVV10": 0.15, "rev-vdW-DF2": 0.12, "optB88-vdW": 0.19, "HSE06-D3(BJ)": 0.16, "ωB97M-V": 0.16, "spread": "0.07 eV (47%)"}, "vibrations": "calculated", "log10_prefactor_per_second_at_250_C": 12.7}, "log10_rate_of_the_fastest_reaction_per_site_per_second": {"r²SCAN+rVV10": [4.3, 4.2, 3.8], "rev-vdW-DF2": [4.2, 3.7, 3.0], "optB88-vdW": [4.3, 4.2, 4.0], "HSE06-D3(BJ)": [4.3, 4.1, 3.5], "ωB97M-V": [3.8, 2.9, 2.3], "spread": [0.5, 1.3, 1.7]}}}, "inhibitor_on_the_clean_surfaces": {"TiN(100)": {"cell": "1.16 nm², 104 atoms before the gas, 3×3 k-points and 510 eV", "whole_molecule": {"held_by": "1 bond between its N and the face's Ti", "shortest_distances_Å": {"its N to the face's Ti": 2.53}, "its_most_stretched_bond": "Si–N, by 3%", "bader_charge_of_the_bound_molecule_e": -0.07, "binding_energy_eV": {"r²SCAN+rVV10": -1.21, "rev-vdW-DF2": -0.98, "optB88-vdW": -1.16, "spread": "0.23 eV (19%)"}, "vibrations": "calculated", "desorption": {"log10_prefactor_per_second_at_250_C": 19.3, "log10_rate_constant_per_second": {"r²SCAN+rVV10": [6.1, 8.7, 10.4], "rev-vdW-DF2": [8.9, 10.9, 12.2], "optB88-vdW": [6.8, 9.2, 10.8], "spread": [2.8, 2.2, 1.8]}}}, "fastest_reaction_by_r²SCAN+rVV10_at_250_C": {"equation": "SiMe₃(NMe₂) → C₅H₁₄NSi* + H*, by C–H scission, on the face's metal atoms", "doubts": ["Some of these results are doubtful; see the notes after them."], "sort": "scission of one of its C–H bonds on the face's metal atoms", "lengths_at_its_top_Å": {"C–H, parting": 1.67}, "bader_charge_of_the_gas's_atoms_at_its_end_e": -1.1, "barrier_eV": {"r²SCAN+rVV10": 1.55, "rev-vdW-DF2": 1.55, "optB88-vdW": 1.56, "spread": "0.01 eV (1%)"}, "top_eV": {"r²SCAN+rVV10": 0.33, "rev-vdW-DF2": 0.57, "optB88-vdW": 0.41, "spread": "0.24 eV (73%)"}, "vibrations": "calculated", "log10_prefactor_per_second_at_250_C": 12.3, "notes_on_the_results": {"doubts": ["By r²SCAN+rVV10 at 250 °C its H could return within a second, so its rate holds only if that H is carried off."]}}, "log10_rate_of_the_fastest_reaction_per_site_per_second": {"r²SCAN+rVV10": [-4.5, -4.0], "rev-vdW-DF2": [-7.8, -6.7, -5.9], "optB88-vdW": [-5.9, -4.6]}, "other_reactions": [{"equation": "SiMe₃(NMe₂) → C₅H₁₄NSi* + H*, by C–H scission, with the H going to the face's N", "r²SCAN+rVV10": {"top_eV": -0.11}, "notes_on_the_results": {"doubts": ["At 250 °C its product mostly falls back."]}}, {"equation": "SiMe₃(NMe₂) → SiMe₃* + NMe₂*", "r²SCAN+rVV10": {"top_eV": 0.04}, "notes_on_the_results": {"doubts": ["At 250 °C its product mostly falls back."]}}]}, "SiO₂": {"cell": "1.45 nm², 101 atoms before the gas, 1×1 k-points and 540 eV", "whole_molecule": {"held_by": "1 hydrogen bond between its N and the face's H", "shortest_distances_Å": {"its N to the face's H": 1.61}, "its_most_stretched_bond": "Si–N, by 3%", "bader_charge_of_the_bound_molecule_e": 0.12, "binding_energy_eV": {"r²SCAN+rVV10": -1.08, "rev-vdW-DF2": -1.06, "optB88-vdW": -1.3, "HSE06-D3(BJ)": -1.18, "ωB97M-V": -1.06, "spread": "0.24 eV (22%)"}, "vibrations": "calculated", "desorption": {"log10_prefactor_per_second_at_250_C": 18.4, "log10_rate_constant_per_second": {"r²SCAN+rVV10": [6.5, 8.8, 10.3], "rev-vdW-DF2": [6.8, 9.0, 10.5], "optB88-vdW": [4.0, 6.7, 8.6], "HSE06-D3(BJ)": [5.4, 7.9, 9.6], "ωB97M-V": [6.9, 9.1, 10.6], "spread": [2.9, 2.4, 2.0]}}}, "fastest_reaction_by_r²SCAN+rVV10_at_250_C": {"equation": "O–H* + SiMe₃(NMe₂) → O–SiMe₃* + HNMe₂", "doubts": ["Some of these results are doubtful; see the notes after them."], "sort": "exchange of its NMe₂ with the face's O–H", "lengths_at_its_top_Å": {"O–H, parting": 2.16, "H–N, forming": 1.02, "Si–O, forming": 1.93}, "barrier_eV": {"r²SCAN+rVV10": 0.45, "rev-vdW-DF2": 0.48, "optB88-vdW": 0.43, "HSE06-D3(BJ)": 0.54, "ωB97M-V": 0.38, "spread": "0.16 eV (36%)"}, "top_eV": {"r²SCAN+rVV10": -0.64, "rev-vdW-DF2": -0.59, "optB88-vdW": -0.87, "HSE06-D3(BJ)": -0.64, "ωB97M-V": -0.68, "spread": "0.28 eV (44%)"}, "reaction_energy_with_the_by_product_in_the_gas_eV": {"r²SCAN+rVV10": -0.99, "rev-vdW-DF2": -0.92, "optB88-vdW": -1.02, "HSE06-D3(BJ)": -1.01, "ωB97M-V": -1.0, "spread": "0.10 eV (10%)"}, "desorption_barrier_of_the_by_product_eV": {"r²SCAN+rVV10": 0.51, "rev-vdW-DF2": 0.47, "optB88-vdW": 0.66, "HSE06-D3(BJ)": 0.54, "ωB97M-V": 0.54, "spread": "0.19 eV (37%)"}, "vibrations": "calculated", "log10_prefactor_per_second_at_250_C": 12.1, "notes_on_the_results": {"doubts": ["An approximate top stands in for its transition state, so its rate is rough.", "Its top is a saddle that a separate search of ours found, and wasn't converged again here."]}}, "log10_rate_of_the_fastest_reaction_per_site_per_second": {"r²SCAN+rVV10": [4.4, 3.3, 2.6], "rev-vdW-DF2": [3.8, 2.8, 2.2], "optB88-vdW": [5.2, 5.1, 4.4], "HSE06-D3(BJ)": [4.1, 3.3, 2.6], "ωB97M-V": [4.8, 3.7, 2.9], "spread": [1.4, 2.3, 2.2]}}}, "inhibitor_layers": {"TiN(100)": {"form": "a layer of SiC₅H₁₄N from SiMe₃(NMe₂), held by C–Ti and N–Ti bonds (SiMe₃(NMe₂) → SiC₅H₁₄N* + ½ H₂)", "doubts": ["Some of these results are doubtful; see the notes after them."], "molecules_in_the_cell": 4, "molecules_per_nm2": 2.2, "height_Å": 5.5, "bonds_to_the_face": {"C–Ti": {"for_each_molecule": 1.0, "mean_Å": 2.22}, "N–Ti": {"for_each_molecule": 1.0, "mean_Å": 2.41}}, "share_of_the_face_hidden_from_above": 0.92, "widest_opening_from_above_Å": 1.5, "widest_opening_with_one_missing_Å": 5.3, "energy_of_adding_the_first_eV": {"r²SCAN+rVV10": -0.99, "rev-vdW-DF2": -0.67, "optB88-vdW": -0.88, "spread": "0.32 eV (32%)"}, "notes_on_the_results": {"doubts": ["By r²SCAN+rVV10 this form wouldn't be taken up in 100 s at 100 Pa and then stay for a second, between 100 and 300 °C, so the layer may not form.", "The program warned of the cell with 1 molecule (density in vacuum).", "The program warned of the cell with 2 molecules (density in vacuum).", "The program warned of the cell with 3 molecules (density in vacuum).", "The program warned of the cell with 4 molecules (density in vacuum).", "The program warned of the cell with 5 molecules (density in vacuum).", "The program warned of the layer with a hole (density in vacuum)."]}}, "SiO₂": {"form": "a layer of SiC₃H₉ from SiMe₃(NMe₂), held by Si–O bonds, in place of some of the face's H (SiMe₃(NMe₂) + H* → SiC₃H₉* + C₂H₇N)", "molecules_in_the_cell": 4, "molecules_per_nm2": 2.8, "height_Å": 3.1, "bonds_to_the_face": {"Si–O": {"for_each_molecule": 1.0, "mean_Å": 1.67}}, "share_of_the_face_hidden_from_above": 0.79, "widest_opening_from_above_Å": 3.2, "widest_opening_with_one_missing_Å": 5.1, "face's_protons_left_in_the_cell": {"O–H": 2}, "energy_of_adding_the_first_eV": {"r²SCAN+rVV10": -1.06, "rev-vdW-DF2": -0.97, "optB88-vdW": -1.11, "HSE06-D3(BJ)": -1.12, "ωB97M-V": -1.06, "spread": "0.15 eV (14%)"}, "loss_by_heat": {"equation": "C₃H₉OSi* + H* → C₃H₁₀OSi", "doubts": ["Some of these results are doubtful; see the notes after them."], "top_eV": {"r²SCAN+rVV10": 1.49, "rev-vdW-DF2": 1.39, "optB88-vdW": 1.46, "HSE06-D3(BJ)": 1.59, "ωB97M-V": 1.52, "spread": "0.20 eV (13%)"}, "reaction_energy_with_the_by_product_in_the_gas_eV": {"r²SCAN+rVV10": 2.16, "rev-vdW-DF2": 1.95, "optB88-vdW": 2.21, "HSE06-D3(BJ)": 2.31, "ωB97M-V": 2.17, "spread": "0.36 eV (17%)"}, "vibrations": "calculated and estimated", "log10_rate_per_molecule_per_second": {"r²SCAN+rVV10": [-5.6, -1.4, 1.1], "rev-vdW-DF2": [-3.7, -0.4, 1.9], "optB88-vdW": [-6.0, -1.5, 1.2], "HSE06-D3(BJ)": [-7.2, -2.5, 0.2], "ωB97M-V": [-5.7, -1.7, 0.8], "spread": [3.5, 2.1, 1.7]}, "notes_on_the_results": {"doubts": ["Its top has no imaginary vibration among the atoms that were moved, so it's very flat, or needs more of the face to move.", "A path with a saddle 0.28 eV lower was passed over, for its poorer product or its other stages.", "The step C₃H₉OSi* + H* → C₃H₁₀OSi uses up a cell's 2 remaining acidic H, so by itself it can take at most 2 of its 4 molecules, and only thins the layer.", "The layer is crowded, in that its weakest molecule gains 0.4 eV less than a lone one in r²SCAN+rVV10. Any one molecule's loss can relieve that, so a fast loss may only thin the layer."]}}, "loss_by_H₂O": {"equation": "C₃H₉Si* + H₂O → C₃H₁₀OSi + H*", "doubts": ["Some of these results are doubtful; see the notes after them."], "top_eV": {"rev-vdW-DF2": 1.15, "HSE06-D3(BJ)": 1.27, "ωB97M-V": 1.22}, "reaction_energy_with_the_by_product_in_the_gas_eV": {"rev-vdW-DF2": 0.29, "optB88-vdW": 0.51, "HSE06-D3(BJ)": 0.46, "ωB97M-V": 0.45}, "vibrations": "calculated", "log10_rate_per_molecule_per_second": {"rev-vdW-DF2": [-12.5, -9.8], "HSE06-D3(BJ)": [-14.0, -11.0, -9.0], "ωB97M-V": [-13.4, -10.5, -8.6]}, "notes_on_the_results": {"doubts": ["The layer is crowded, in that its weakest molecule gains 0.4 eV less than a lone one in r²SCAN+rVV10. Any one molecule's loss can relieve that, so a fast loss may only thin the layer."]}}}}, "precursor_on_a_full_layer": {"TiN(100)": "It wasn't calculated, since this layer isn't shown to stay at any of these temperatures, by any of the methods.", "SiO₂": {"note": "These take the layer as given, though r²SCAN+rVV10 doesn't show it to stay at 350 °C.", "cell": "1.45 nm², with 149 atoms in the slab and its layer, 1×1 k-points and a cutoff of 540 eV", "whole_molecule": {"held_by": "no bond or hydrogen bond, going by distances", "shortest_distances_Å": {"its In to the face's O": 3.18}, "height_of_its_In_above_the_undisturbed_layer's_highest_heavy_atom_Å": -0.5, "bader_charge_of_the_bound_molecule_e": 0.02, "binding_energy_eV": {"r²SCAN+rVV10": -0.61, "rev-vdW-DF2": -0.43, "optB88-vdW": -0.74, "HSE06-D3(BJ)": -0.61, "ωB97M-V": -0.71, "spread": "0.31 eV (51%)"}, "vibrations": "estimated", "desorption": {"log10_prefactor_per_second_at_250_C": 16.3, "log10_rate_constant_per_second": {"r²SCAN+rVV10": [10.4, 11.6, 12.3], "rev-vdW-DF2": [12.5, "at once", "at once"], "optB88-vdW": [8.9, 10.3, 11.3], "HSE06-D3(BJ)": [10.3, 11.5, 12.3], "ωB97M-V": [9.2, 10.6, 11.5], "spread": [3.6, null, null]}}}, "fastest_reaction_by_r²SCAN+rVV10_at_250_C": {"equation": "O–H* + InMe₃ → O–InMe₂* + CH₄", "sort": "exchange of its Me with the face's O–H", "lengths_at_its_top_Å": {"O–H, parting": 1.24, "In–C, parting": 2.43, "H–C, forming": 1.37, "In–O, forming": 2.51}, "barrier_eV": {"r²SCAN+rVV10": 1.18, "rev-vdW-DF2": 1.32, "optB88-vdW": 1.37, "HSE06-D3(BJ)": 1.43, "ωB97M-V": 1.39, "spread": "0.25 eV (21%)"}, "top_eV": {"r²SCAN+rVV10": 0.57, "rev-vdW-DF2": 0.89, "optB88-vdW": 0.64, "HSE06-D3(BJ)": 0.82, "ωB97M-V": 0.68, "spread": "0.32 eV (56%)"}, "desorption_barrier_of_the_by_product_eV": "The products lie under 0.1 eV higher apart than where the path ended, which may be a strained state.", "vibrations": "calculated and estimated", "log10_prefactor_per_second_at_250_C": 9.5}, "log10_rate_of_the_fastest_reaction_per_site_per_second": {"r²SCAN+rVV10": [-9.7, -8.4, -7.5], "rev-vdW-DF2": [-13.5, -11.4, -10.0], "optB88-vdW": [-10.4, -9.0, -8.0], "HSE06-D3(BJ)": [-12.5, -10.7, -9.4], "ωB97M-V": [-11.0, -9.4, -8.3], "spread": [3.8, 3.0, 2.5]}, "other_reactions": [{"equation": "O–[C₃H₉Si]* + InMe₃ → O–InMe₂* + [C₃H₉Si]Me, where the inhibitor's group is in square brackets", "r²SCAN+rVV10": {"top_eV": 1.55}}]}}, "precursor_on_a_layer_with_one_molecule_missing": {"TiN(100)": "It wasn't calculated, since this layer isn't shown to stay at any of these temperatures, by any of the methods.", "SiO₂": {"note": "These take the layer as given, though r²SCAN+rVV10 doesn't show it to stay at 350 °C.", "cell": "1.45 nm², with 137 atoms in the slab and its layer, 1×1 k-points and a cutoff of 540 eV", "whole_molecule": {"held_by": "bonding of its In to the face's O", "shortest_distances_Å": {"its In to the face's O": 2.49}, "height_of_its_In_above_the_undisturbed_layer's_highest_heavy_atom_Å": 0.2, "bader_charge_of_the_bound_molecule_e": -0.01, "binding_energy_eV": {"r²SCAN+rVV10": -0.72, "rev-vdW-DF2": -0.54, "optB88-vdW": -0.76, "HSE06-D3(BJ)": -0.71, "ωB97M-V": -0.74, "spread": "0.22 eV (31%)"}, "vibrations": "estimated", "desorption": {"log10_prefactor_per_second_at_250_C": 17.9, "log10_rate_constant_per_second": {"r²SCAN+rVV10": [10.7, 12.1, 13.0], "rev-vdW-DF2": [12.9, "at once", "at once"], "optB88-vdW": [10.2, 11.7, 12.7], "HSE06-D3(BJ)": [10.8, 12.2, 13.1], "ωB97M-V": [10.4, 11.9, 12.8], "spread": [2.7, null, null]}}}, "fastest_reaction_by_r²SCAN+rVV10_at_250_C": {"equation": "O–H* + InMe₃ → O–InMe₂* + CH₄", "sort": "exchange of its Me with the face's O–H", "lengths_at_its_top_Å": {"O–H, parting": 1.13, "In–C, parting": 2.42, "H–C, forming": 1.52, "In–O, forming": 2.41}, "barrier_eV": {"r²SCAN+rVV10": 0.66, "rev-vdW-DF2": 0.73, "optB88-vdW": 0.72, "HSE06-D3(BJ)": 0.81, "ωB97M-V": 0.81, "spread": "0.15 eV (23%)"}, "top_eV": {"r²SCAN+rVV10": -0.06, "rev-vdW-DF2": 0.19, "optB88-vdW": -0.04, "HSE06-D3(BJ)": 0.09, "ωB97M-V": 0.07, "spread": "0.25 eV"}, "reaction_energy_with_the_by_product_in_the_gas_eV": {"r²SCAN+rVV10": -1.57, "rev-vdW-DF2": -1.32, "optB88-vdW": -1.54, "HSE06-D3(BJ)": -1.43, "ωB97M-V": -1.55, "spread": "0.25 eV (16%)"}, "desorption_barrier_of_the_by_product_eV": {"r²SCAN+rVV10": 0.2, "rev-vdW-DF2": 0.2, "optB88-vdW": 0.29, "HSE06-D3(BJ)": 0.23, "ωB97M-V": 0.21, "spread": "0.09 eV (45%)"}, "vibrations": "calculated and estimated", "log10_prefactor_per_second_at_250_C": 11.9}, "log10_rate_of_the_fastest_reaction_per_site_per_second": {"r²SCAN+rVV10": [-1.2, -1.3, -1.4], "rev-vdW-DF2": [-4.1, -3.7, -3.4], "optB88-vdW": [-1.3, -1.5, -1.5], "HSE06-D3(BJ)": [-3.0, -2.8, -2.6], "ωB97M-V": [-2.7, -2.6, -2.5], "spread": [2.9, 2.4, 2.0]}, "other_reactions": [{"equation": "O–[C₃H₉Si]* + InMe₃ → O–InMe₂* + [C₃H₉Si]Me, where the inhibitor's group is in square brackets", "r²SCAN+rVV10": {"top_eV": 1.41, "reaction_energy_with_the_by_product_in_the_gas_eV": 0.06}}]}}, "comparison": {"about": "These are calculated steps on ideal slabs, and no forecast of whether or where a film grows, even where the methods agree. A rule that we built on such steps called 22 of 50 published cases of selective deposition rightly (44%), where always saying “no selectivity” gets 25. What follows comes from the same states as the rates above. The precursor's uptake is how often an empty site gains it for at least a second. Where the bound molecule stays that long, every collision is assumed to count, less any that a calculated saddle before that state turns back. Otherwise it's the collisions times the chance of its likeliest reaction that leaves its central atom there. It has a range where a product can fall back or carry that atom off, or where the whole molecule, if it ignored its neighbours, would fill most sites but leaves within a second, as the further step that uses that state up takes a second or no time. Where r²SCAN+rVV10 has a by-product leave within that second, its calculated exit is the further step, and gives no range. By our own criterion the inhibitor stays where a lone molecule takes the layer's form within 100 s at 100 Pa, and then can't return to the gas within a second. A form that loses an H to a metal, or an acidic one to a bare metallic nitride's N or a metal's adsorbed O (whose hop to the metal is assumed), stays instead unless it's over 0.2 eV uphill in free energy, with that H adsorbed or gone as H₂ at 0.1 Pa, and always where we lack the H's energy. The layer is then taken to be complete, unless heat removes one of its molecules, or takes one over the top of a scission on a metal (other than a β hydrogen's), within a second, which may only thin it, and the precursor then has no rate. Nor has it where a form that wouldn't last crosses such a top, or loses one of two fragments other than H, sooner than it returns to the gas. Otherwise, where no form stays the surface is taken to be clean, though a few molecules may still break there, and where only another form does, whose layer wasn't calculated, the precursor has no rate. A layer is full by our own cut-off on what a further molecule gains, and a missing molecule's site is as it was before the inhibitor came. Further bonds, cross-links and reactions of a molecule's leftover ligands are left out, and only a few sorts of loss were searched. A form that has given off a by-product is assumed not to return, though on a hydroxylated oxide it might, by taking a neighbouring OH's proton.", "the_inhibitor's_fate": {"TiN(100)": {"r²SCAN+rVV10": ["reacts too slowly to stay", "reacts too slowly to stay", "reacts too slowly to stay"], "rev-vdW-DF2": ["reacts too slowly to stay", "reacts too slowly to stay", "reacts too slowly to stay"], "optB88-vdW": ["reacts too slowly to stay", "reacts too slowly to stay", "reacts too slowly to stay"]}, "SiO₂": {"r²SCAN+rVV10": ["stays", "stays", "is thinned by heat"], "rev-vdW-DF2": ["stays", "stays", "is thinned by heat"], "optB88-vdW": ["stays", "stays", "is thinned by heat"], "HSE06-D3(BJ)": ["stays", "stays", "is thinned by heat"], "ωB97M-V": ["stays", "stays", "is thinned by heat"]}}, "log10_of_the_precursor's_uptake_on_TiN(100)_over_that_on_SiO₂": {"without the inhibitor": {"r²SCAN+rVV10": ["-4.1 to 0.0", "-6.8 to 0.1", "-7.6 to 0.4"], "rev-vdW-DF2": ["-9.2 to -0.3", "-10.4 to -0.6", "-9.6 to -0.5"], "optB88-vdW": ["-6.5 to 0.0", "-8.8 to -0.1", "-9.5 to -0.3"], "spread": [5.1, 3.6, 2.0]}}, "at_250_C": {"the inhibitor": "By r²SCAN+rVV10, on TiN(100) the inhibitor reacts too slowly to stay, and on SiO₂ it stays. On TiN(100) the inhibitor would react in about 10^4.5 s, so a longer dose or a slightly lower barrier would leave some of it. On SiO₂ the inhibitor's own barrier is rough, as its top is no saddle. On SiO₂ heat removes a better-held molecule of the layer in very roughly 10^1 s (C₃H₉OSi* + H* → C₃H₁₀OSi, +2.2 eV), but that uses up the acidic H, and so only thins it. What that leaves can differ from the calculated gap. On SiO₂ one more molecule would still lower the free energy, by about 0.5 eV. On SiO₂ our full layer is denser than most measured trimethylsilyl layers on silica, so a real one may block far less.", "without the inhibitor": "By r²SCAN+rVV10, on TiN(100) the precursor is taken up by reacting (InMe₃ → InMe₂* + Me*), at about 10^-3 s⁻¹, or at about 10^4 s⁻¹ if that product, which can fall back, is used up at once. On SiO₂ the precursor is taken up by reacting (O–H* + InMe₃ → O–InMe₂* + CH₄), at about 10^4 s⁻¹. Its calculated uptake is left undecided between the two by all 3 methods."}}, "run_times": {"about": "Measured hours of all the calculations that this pair draws on, most of which other records share. A card is a GPU.", "programs": ["dft", "dft", "PET-MAD-S 1.6.0", "simple-dftd3 1.7"], "r²SCAN+rVV10": {"core_hours": 943.35}, "rev-vdW-DF2": {"core_hours": 103.0}, "optB88-vdW": {"core_hours": 115.39}, "HSE06-D3(BJ)": {"core_hours": 25.47, "card_hours": 0.13}, "ωB97M-V": {"core_hours": 118.55, "card_hours": 0.23}, "searches, and other runs": {"core_hours": 437.71, "card_hours": 0.19}}}